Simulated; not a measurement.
{"series": "O K edges: added H atoms in amorphous In–Ga oxide (In:Ga = 1:2)", "what_changes": "the site", "about": "These values are gathered from the members' own records, and the series may have further members that aren't given here. A pair of members is compared in the methods that have both. The methods disagree on it if two put it in opposite orders, each by more than any stated margin, and it's otherwise too close to tell if one is within that margin. Signs are counted likewise. A percentage is null where the mean size is within the margin. Agreement between methods doesn't show that they're right.", "quantities": [{"quantity": "the edge of a hydroxyl's O at charge +1, in eV", "methods_and_checks": ["Plane-wave PAW DFT in VASP 6.6.1, with the potentials In_d, Ga_d_GW, Zn, O and H, at 450 eV, in a periodic amorphous cell of about 72 metal atoms, made self-consistent at the one k-point (¼, ¼, ¼). Each run begins with a rough one in PBEsol, which in a charged cell gives a BRMIX warning, as it starts from neutral atoms. Every run is a single point at a structure that r²SCAN relaxed in our DFT code, in a cell that a learned potential had quenched. A defect's structure is a minimum from a search about one site. It needn't be the lowest there, nor its charge the stable one. The cell has one defect for about 100 O, and a uniform background cancels any charge. Its O are matched to the perfect film's by the least movement, which also names any vacant site, and a distance from the defect is from the nearest of that site and its H. The O K edge is the absorption of X-rays by one O's 1s electron, in the dipole approximation, as the mean of three polarisations. The cell is made self-consistent, without spin, with a whole 1s electron or half of one taken from that O and from the cell, in the meta-GGA r²SCAN or LAK. With that density held, the empty levels are found at four special k-points. A line's energy is its level, plus the cost in total energy of the whole hole in the same functional, plus one constant for each method, which puts crystalline ZnO's highest peak at 537.6 eV, the median of seven published spectra, which span 1.1 eV. Lines are Gaussians, 1 eV wide at half height, and there are no vibrations or excitations of a second electron. Everything is for 528 to 548 eV. The edge is where the cross-section first reaches 0.25 Mb, the mean energy is weighted by it, and a peak is a maximum that stands out by 3% of the highest. An initial-state shift is the depth of r²SCAN's 1s level with no hole, less the mean in the perfect cell. For that, the levels of the half of the atoms that lie furthest from the defect are aligned with the perfect cell's. The O is the hydroxyl's, or at a vacancy the one within 4 Å whose level the vacancy changes most, up or down. It's compared with the O at the same site of the perfect film. A film's spectrum would be the mean over all its O. The initial-state shifts aren't corrected for the charged defect's periodic images or background. In, Ga and Zn count as bonded to O within 2.65, 2.35 and 2.5 Å, and to H within 2.45, 2.2 and 2.25, and H to O within 1.3. At three sites in r²SCAN with a whole hole, a 3×3×3 mesh in place of the four k-points changed the cross-section by 1% on average, and moved the edge and peaks by at most 0.1 eV, though a faint peak can come or go. No larger cell was tried, and no second code has repeated a spectrum. Six measured peaks of crystalline β-Ga₂O₃, In₂O₃ and Mg(OH)₂ were compared with our nearest ones. On the scale that we had fixed beforehand, from the highest peaks of ZnO and MgO, r²SCAN's with a whole hole were 1.0 eV off on average, or 30% of the peaks' spacing, which misses our bar of 15%. That matched different peaks of MgO, so after seeing the spectra we set the scale here on ZnO alone. On it the miss is 0.5 eV (15%) with a whole hole in either functional, which is no fresh test. Half a hole does as well on the oxides, but gives no separate first peak in the hydroxide. The heights weren't checked, and we found no measured spectrum of a film like these or of a defect."], "members": [{"member": "cell 1, site 135, O 79 (InGa)", "note": "Its form leaves a lasting rearrangement of the film.", "r²SCAN, whole hole": 533.51, "r²SCAN, half a hole": 533.7, "LAK, whole hole": 533.49}, {"member": "cell 1, site 140, O 78 (Ga2)", "note": "Its form leaves a lasting rearrangement of the film.", "r²SCAN, whole hole": 534.0, "r²SCAN, half a hole": 534.33, "LAK, whole hole": 534.04}, {"member": "cell 1, site 165, O 141 (InGa)", "r²SCAN, whole hole": 533.34, "r²SCAN, half a hole": 533.3, "LAK, whole hole": 533.44}, {"member": "cell 2, site 131, O 78 (In2)", "r²SCAN, whole hole": 533.07, "r²SCAN, half a hole": 532.96, "LAK, whole hole": 533.23}, {"member": "cell 2, site 159, O 159 (In3)", "note": "Its form leaves a lasting rearrangement of the film.", "r²SCAN, whole hole": 533.15, "r²SCAN, half a hole": 533.08, "LAK, whole hole": 533.21}, {"note": "Its form lies over another that a wider search found at its site."}, {"member": "cell 2, site 166, O 113 (Ga2)", "r²SCAN, whole hole": 534.18, "r²SCAN, half a hole": 534.84, "LAK, whole hole": 534.0}, {"member": "cell 3, site 121, O 94 (In2Ga)", "note": "Its form lies over another that a wider search found at its site.", "r²SCAN, whole hole": 533.66, "r²SCAN, half a hole": 533.62, "LAK, whole hole": 533.75}, {"r²SCAN, whole hole": 533.53, "r²SCAN, half a hole": 533.43, "LAK, whole hole": 533.63}, {"member": "cell 3, site 88, O 125 (InGa2)", "r²SCAN, whole hole": 533.6, "r²SCAN, half a hole": 533.58, "LAK, whole hole": 533.68}, {"member": "cell 3, site 99, O 75 (InGa)"}, {"note": "Its form leaves a lasting rearrangement of the film.", "r²SCAN, whole hole": 534.34, "r²SCAN, half a hole": 534.71, "LAK, whole hole": 534.4}, {"member": "cell 4, site 116, O 168 (InGa)", "r²SCAN, half a hole": 534.14, "LAK, whole hole": 533.61}, {"note": "Its form leaves a lasting rearrangement of the film. Its form lies over another that a wider search found at its site."}, {"member": "cell 4, site 93, O 146 (InGa)", "note": "Its form leaves a lasting rearrangement of the film.", "r²SCAN, whole hole": 533.41, "r²SCAN, half a hole": 533.33, "LAK, whole hole": 533.51}, {"member": "cell 5, site 73, O 138 (InGa2)", "note": "Its form leaves a lasting rearrangement of the film.", "r²SCAN, whole hole": 533.58, "r²SCAN, half a hole": 533.74, "LAK, whole hole": 533.67}, {"member": "cell 5, site 80, O 137 (In3)", "r²SCAN, whole hole": 533.25, "r²SCAN, half a hole": 533.12, "LAK, whole hole": 533.37}, {"member": "cell 5, site 87, O 178 (Ga2)", "r²SCAN, whole hole": 533.61, "r²SCAN, half a hole": 533.81, "LAK, whole hole": 533.63}, {"r²SCAN, whole hole": 533.1, "r²SCAN, half a hole": 533.04, "LAK, whole hole": 533.19}, {"member": "cell 6, site 135, O 135 (InGa)", "note": "Its form leaves a lasting rearrangement of the film.", "r²SCAN, half a hole": 533.5, "LAK, whole hole": 533.36}, {"member": "cell 6, site 160, O 110 (In2Ga)", "r²SCAN, whole hole": 533.93, "r²SCAN, half a hole": 533.93, "LAK, whole hole": 534.03}, {"member": "cell 6, site 169, O 83 (InGa2)", "r²SCAN, whole hole": 534.15, "r²SCAN, half a hole": 534.51, "LAK, whole hole": 534.12}, {"member": "cell 6, site 92, O 166 (Ga3)", "note": "Its form leaves a lasting rearrangement of the film.", "r²SCAN, whole hole": 534.05, "r²SCAN, half a hole": 534.36, "LAK, whole hole": 534.09}, {"member": "cell 7, site 105, O 84 (Ga2)", "r²SCAN, whole hole": 534.59, "r²SCAN, half a hole": 534.76, "LAK, whole hole": 534.59}, {"member": "cell 7, site 124, O 172 (Ga2)", "note": "Its form leaves a lasting rearrangement of the film.", "r²SCAN, whole hole": 534.27, "r²SCAN, half a hole": 534.88, "LAK, whole hole": 534.31}, {"member": "cell 7, site 131, O 134 (In2Ga)", "r²SCAN, half a hole": 533.77, "LAK, whole hole": 533.83}, {"member": "cell 7, site 89, O 95 (InGa)", "note": "Its form lies over another that a wider search found at its site.", "r²SCAN, whole hole": 533.65, "r²SCAN, half a hole": 533.55, "LAK, whole hole": 533.76}, {"r²SCAN, whole hole": 533.39, "r²SCAN, half a hole": 533.38, "LAK, whole hole": 533.41}, {"r²SCAN, whole hole": 534.01, "r²SCAN, half a hole": 534.15, "LAK, whole hole": 534.08}, {"member": "cell 8, site 72, O 132 (InGa2)", "r²SCAN, whole hole": 534.57, "r²SCAN, half a hole": 534.68, "LAK, whole hole": 534.65}, {"member": "cell 8, site 95, O 95 (InGa)", "note": "Its form relaxes to another structure in HSE06.", "r²SCAN, whole hole": 533.77, "r²SCAN, half a hole": 534.06, "LAK, whole hole": 533.81}]}, {"quantity": "the mean energy of a hydroxyl's O at charge +1, in eV", "methods_and_checks": ["Plane-wave PAW DFT in VASP 6.6.1, with the potentials In_d, Ga_d_GW, Zn, O and H, at 450 eV, in a periodic amorphous cell of about 72 metal atoms, made self-consistent at the one k-point (¼, ¼, ¼). Each run begins with a rough one in PBEsol, which in a charged cell gives a BRMIX warning, as it starts from neutral atoms. Every run is a single point at a structure that r²SCAN relaxed in our DFT code, in a cell that a learned potential had quenched. A defect's structure is a minimum from a search about one site. It needn't be the lowest there, nor its charge the stable one. The cell has one defect for about 100 O, and a uniform background cancels any charge. Its O are matched to the perfect film's by the least movement, which also names any vacant site, and a distance from the defect is from the nearest of that site and its H. The O K edge is the absorption of X-rays by one O's 1s electron, in the dipole approximation, as the mean of three polarisations. The cell is made self-consistent, without spin, with a whole 1s electron or half of one taken from that O and from the cell, in the meta-GGA r²SCAN or LAK. With that density held, the empty levels are found at four special k-points. A line's energy is its level, plus the cost in total energy of the whole hole in the same functional, plus one constant for each method, which puts crystalline ZnO's highest peak at 537.6 eV, the median of seven published spectra, which span 1.1 eV. Lines are Gaussians, 1 eV wide at half height, and there are no vibrations or excitations of a second electron. Everything is for 528 to 548 eV. The edge is where the cross-section first reaches 0.25 Mb, the mean energy is weighted by it, and a peak is a maximum that stands out by 3% of the highest. An initial-state shift is the depth of r²SCAN's 1s level with no hole, less the mean in the perfect cell. For that, the levels of the half of the atoms that lie furthest from the defect are aligned with the perfect cell's. The O is the hydroxyl's, or at a vacancy the one within 4 Å whose level the vacancy changes most, up or down. It's compared with the O at the same site of the perfect film. A film's spectrum would be the mean over all its O. The initial-state shifts aren't corrected for the charged defect's periodic images or background. In, Ga and Zn count as bonded to O within 2.65, 2.35 and 2.5 Å, and to H within 2.45, 2.2 and 2.25, and H to O within 1.3. At three sites in r²SCAN with a whole hole, a 3×3×3 mesh in place of the four k-points changed the cross-section by 1% on average, and moved the edge and peaks by at most 0.1 eV, though a faint peak can come or go. No larger cell was tried, and no second code has repeated a spectrum. Six measured peaks of crystalline β-Ga₂O₃, In₂O₃ and Mg(OH)₂ were compared with our nearest ones. On the scale that we had fixed beforehand, from the highest peaks of ZnO and MgO, r²SCAN's with a whole hole were 1.0 eV off on average, or 30% of the peaks' spacing, which misses our bar of 15%. That matched different peaks of MgO, so after seeing the spectra we set the scale here on ZnO alone. On it the miss is 0.5 eV (15%) with a whole hole in either functional, which is no fresh test. Half a hole does as well on the oxides, but gives no separate first peak in the hydroxide. The heights weren't checked, and we found no measured spectrum of a film like these or of a defect."], "members": [{"member": "cell 1, site 135, O 79 (InGa)", "note": "Its form leaves a lasting rearrangement of the film.", "r²SCAN, whole hole": 539.94, "r²SCAN, half a hole": 540.75, "LAK, whole hole": 539.94}, {"member": "cell 1, site 140, O 78 (Ga2)", "note": "Its form leaves a lasting rearrangement of the film.", "r²SCAN, whole hole": 539.61, "r²SCAN, half a hole": 540.5, "LAK, whole hole": 539.63}, {"member": "cell 1, site 165, O 141 (InGa)", "r²SCAN, whole hole": 539.73, "r²SCAN, half a hole": 540.45, "LAK, whole hole": 539.76}, {"member": "cell 2, site 131, O 78 (In2)", "r²SCAN, whole hole": 539.09, "r²SCAN, half a hole": 539.78, "LAK, whole hole": 539.1}, {"member": "cell 2, site 159, O 159 (In3)", "note": "Its form leaves a lasting rearrangement of the film.", "r²SCAN, half a hole": 540.32, "LAK, whole hole": 539.7}, {"note": "Its form lies over another that a wider search found at its site."}, {"member": "cell 2, site 166, O 113 (Ga2)", "r²SCAN, whole hole": 539.62, "r²SCAN, half a hole": 540.45, "LAK, whole hole": 539.58}, {"member": "cell 3, site 121, O 94 (In2Ga)", "note": "Its form lies over another that a wider search found at its site.", "r²SCAN, whole hole": 539.44, "r²SCAN, half a hole": 540.1}, {"r²SCAN, whole hole": 539.66, "r²SCAN, half a hole": 540.35, "LAK, whole hole": 539.7}, {"member": "cell 3, site 88, O 125 (InGa2)", "r²SCAN, whole hole": 539.85, "r²SCAN, half a hole": 540.55, "LAK, whole hole": 539.9}, {"member": "cell 3, site 99, O 75 (InGa)"}, {"note": "Its form leaves a lasting rearrangement of the film.", "r²SCAN, whole hole": 539.97, "r²SCAN, half a hole": 540.73, "LAK, whole hole": 539.94}, {"member": "cell 4, site 116, O 168 (InGa)", "r²SCAN, whole hole": 538.96, "r²SCAN, half a hole": 539.75, "LAK, whole hole": 538.92}, {"note": "Its form leaves a lasting rearrangement of the film. Its form lies over another that a wider search found at its site."}, {"member": "cell 4, site 93, O 146 (InGa)", "note": "Its form leaves a lasting rearrangement of the film.", "r²SCAN, whole hole": 539.27, "r²SCAN, half a hole": 540.03, "LAK, whole hole": 539.19}, {"member": "cell 5, site 73, O 138 (InGa2)", "note": "Its form leaves a lasting rearrangement of the film.", "r²SCAN, whole hole": 539.66, "r²SCAN, half a hole": 540.42, "LAK, whole hole": 539.7}, {"member": "cell 5, site 80, O 137 (In3)", "r²SCAN, whole hole": 539.46, "r²SCAN, half a hole": 540.1}, {"member": "cell 5, site 87, O 178 (Ga2)", "r²SCAN, whole hole": 539.9, "r²SCAN, half a hole": 540.63, "LAK, whole hole": 539.93}, {"r²SCAN, whole hole": 539.57, "r²SCAN, half a hole": 540.18, "LAK, whole hole": 539.61}, {"member": "cell 6, site 135, O 135 (InGa)", "note": "Its form leaves a lasting rearrangement of the film.", "r²SCAN, whole hole": 539.59, "r²SCAN, half a hole": 540.32, "LAK, whole hole": 539.59}, {"member": "cell 6, site 160, O 110 (In2Ga)", "r²SCAN, whole hole": 539.75, "r²SCAN, half a hole": 540.49, "LAK, whole hole": 539.79}, {"member": "cell 6, site 169, O 83 (InGa2)", "r²SCAN, whole hole": 539.55, "r²SCAN, half a hole": 540.4, "LAK, whole hole": 539.53}, {"member": "cell 6, site 92, O 166 (Ga3)", "note": "Its form leaves a lasting rearrangement of the film.", "r²SCAN, whole hole": 539.63, "r²SCAN, half a hole": 540.42, "LAK, whole hole": 539.65}, {"member": "cell 7, site 105, O 84 (Ga2)", "r²SCAN, whole hole": 539.42, "r²SCAN, half a hole": 540.33}, {"member": "cell 7, site 124, O 172 (Ga2)", "note": "Its form leaves a lasting rearrangement of the film.", "r²SCAN, whole hole": 539.63, "LAK, whole hole": 539.59}, {"member": "cell 7, site 131, O 134 (In2Ga)", "r²SCAN, half a hole": 540.19, "LAK, whole hole": 539.51}, {"member": "cell 7, site 89, O 95 (InGa)", "note": "Its form lies over another that a wider search found at its site.", "r²SCAN, whole hole": 539.51, "r²SCAN, half a hole": 540.27, "LAK, whole hole": 539.49}, {"r²SCAN, whole hole": 539.54, "r²SCAN, half a hole": 540.17, "LAK, whole hole": 539.53}, {"r²SCAN, whole hole": 539.5, "r²SCAN, half a hole": 540.35, "LAK, whole hole": 539.48}, {"member": "cell 8, site 72, O 132 (InGa2)", "r²SCAN, whole hole": 539.77, "r²SCAN, half a hole": 540.59, "LAK, whole hole": 539.82}, {"member": "cell 8, site 95, O 95 (InGa)", "note": "Its form relaxes to another structure in HSE06.", "r²SCAN, whole hole": 539.22, "r²SCAN, half a hole": 539.95, "LAK, whole hole": 539.18}]}, {"quantity": "the change from the perfect film in the edge of a hydroxyl's O at charge +1, in eV", "methods_and_checks": ["Plane-wave PAW DFT in VASP 6.6.1, with the potentials In_d, Ga_d_GW, Zn, O and H, at 450 eV, in a periodic amorphous cell of about 72 metal atoms, made self-consistent at the one k-point (¼, ¼, ¼). Each run begins with a rough one in PBEsol, which in a charged cell gives a BRMIX warning, as it starts from neutral atoms. Every run is a single point at a structure that r²SCAN relaxed in our DFT code, in a cell that a learned potential had quenched. A defect's structure is a minimum from a search about one site. It needn't be the lowest there, nor its charge the stable one. The cell has one defect for about 100 O, and a uniform background cancels any charge. Its O are matched to the perfect film's by the least movement, which also names any vacant site, and a distance from the defect is from the nearest of that site and its H. The O K edge is the absorption of X-rays by one O's 1s electron, in the dipole approximation, as the mean of three polarisations. The cell is made self-consistent, without spin, with a whole 1s electron or half of one taken from that O and from the cell, in the meta-GGA r²SCAN or LAK. With that density held, the empty levels are found at four special k-points. A line's energy is its level, plus the cost in total energy of the whole hole in the same functional, plus one constant for each method, which puts crystalline ZnO's highest peak at 537.6 eV, the median of seven published spectra, which span 1.1 eV. Lines are Gaussians, 1 eV wide at half height, and there are no vibrations or excitations of a second electron. Everything is for 528 to 548 eV. The edge is where the cross-section first reaches 0.25 Mb, the mean energy is weighted by it, and a peak is a maximum that stands out by 3% of the highest. An initial-state shift is the depth of r²SCAN's 1s level with no hole, less the mean in the perfect cell. For that, the levels of the half of the atoms that lie furthest from the defect are aligned with the perfect cell's. The O is the hydroxyl's, or at a vacancy the one within 4 Å whose level the vacancy changes most, up or down. It's compared with the O at the same site of the perfect film. A film's spectrum would be the mean over all its O. The initial-state shifts aren't corrected for the charged defect's periodic images or background. In, Ga and Zn count as bonded to O within 2.65, 2.35 and 2.5 Å, and to H within 2.45, 2.2 and 2.25, and H to O within 1.3. At three sites in r²SCAN with a whole hole, a 3×3×3 mesh in place of the four k-points changed the cross-section by 1% on average, and moved the edge and peaks by at most 0.1 eV, though a faint peak can come or go. No larger cell was tried, and no second code has repeated a spectrum. Six measured peaks of crystalline β-Ga₂O₃, In₂O₃ and Mg(OH)₂ were compared with our nearest ones. On the scale that we had fixed beforehand, from the highest peaks of ZnO and MgO, r²SCAN's with a whole hole were 1.0 eV off on average, or 30% of the peaks' spacing, which misses our bar of 15%. That matched different peaks of MgO, so after seeing the spectra we set the scale here on ZnO alone. On it the miss is 0.5 eV (15%) with a whole hole in either functional, which is no fresh test. Half a hole does as well on the oxides, but gives no separate first peak in the hydroxide. The heights weren't checked, and we found no measured spectrum of a film like these or of a defect."], "members": [{"member": "cell 1, site 135, O 79 (InGa)", "note": "Its form leaves a lasting rearrangement of the film.", "r²SCAN, half a hole": 1.32, "LAK, whole hole": 1.22}, {"member": "cell 1, site 140, O 78 (Ga2)", "note": "Its form leaves a lasting rearrangement of the film.", "r²SCAN, whole hole": 1.56, "LAK, whole hole": 1.6}, {"member": "cell 1, site 165, O 141 (InGa)", "r²SCAN, half a hole": 1.06, "LAK, whole hole": 1.16}, {"member": "cell 2, site 131, O 78 (In2)", "r²SCAN, whole hole": 1.7, "r²SCAN, half a hole": 1.78, "LAK, whole hole": 1.9}, {"member": "cell 2, site 159, O 159 (In3)", "note": "Its form leaves a lasting rearrangement of the film.", "r²SCAN, whole hole": 1.72, "r²SCAN, half a hole": 1.78, "LAK, whole hole": 1.83}, {"note": "Its form lies over another that a wider search found at its site."}, {"member": "cell 2, site 166, O 113 (Ga2)", "r²SCAN, whole hole": 1.41, "r²SCAN, half a hole": 1.79, "LAK, whole hole": 1.2}, {"member": "cell 3, site 121, O 94 (In2Ga)", "note": "Its form lies over another that a wider search found at its site.", "r²SCAN, whole hole": 1.9, "r²SCAN, half a hole": 1.92, "LAK, whole hole": 2.01}, {"r²SCAN, whole hole": 1.76, "r²SCAN, half a hole": 1.74, "LAK, whole hole": 1.86}, {"member": "cell 3, site 88, O 125 (InGa2)", "r²SCAN, whole hole": 1.55, "r²SCAN, half a hole": 1.63}, {"member": "cell 3, site 99, O 75 (InGa)"}, {"note": "Its form leaves a lasting rearrangement of the film.", "r²SCAN, whole hole": 1.7, "r²SCAN, half a hole": 1.95, "LAK, whole hole": 1.78}, {"member": "cell 4, site 116, O 168 (InGa)", "r²SCAN, whole hole": 1.99, "r²SCAN, half a hole": 2.52, "LAK, whole hole": 1.9}, {"note": "Its form leaves a lasting rearrangement of the film. Its form lies over another that a wider search found at its site."}, {"member": "cell 4, site 93, O 146 (InGa)", "note": "Its form leaves a lasting rearrangement of the film.", "r²SCAN, whole hole": 2.8, "r²SCAN, half a hole": 2.75, "LAK, whole hole": 2.96}, {"member": "cell 5, site 73, O 138 (InGa2)", "note": "Its form leaves a lasting rearrangement of the film.", "r²SCAN, whole hole": 1.61, "LAK, whole hole": 1.72}, {"member": "cell 5, site 80, O 137 (In3)", "r²SCAN, whole hole": 1.64, "r²SCAN, half a hole": 1.68, "LAK, whole hole": 1.8}, {"member": "cell 5, site 87, O 178 (Ga2)", "r²SCAN, half a hole": 1.48, "LAK, whole hole": 1.47}, {"r²SCAN, half a hole": 1.83}, {"member": "cell 6, site 135, O 135 (InGa)", "note": "Its form leaves a lasting rearrangement of the film.", "r²SCAN, whole hole": 0.59, "r²SCAN, half a hole": 0.81, "LAK, whole hole": 0.7}, {"member": "cell 6, site 160, O 110 (In2Ga)", "r²SCAN, whole hole": 2.17, "r²SCAN, half a hole": 2.16, "LAK, whole hole": 2.27}, {"member": "cell 6, site 169, O 83 (InGa2)", "r²SCAN, whole hole": 1.85, "r²SCAN, half a hole": 1.98, "LAK, whole hole": 1.87}, {"member": "cell 6, site 92, O 166 (Ga3)", "note": "Its form leaves a lasting rearrangement of the film.", "r²SCAN, whole hole": 1.24, "LAK, whole hole": 1.34}, {"member": "cell 7, site 105, O 84 (Ga2)", "r²SCAN, whole hole": 2.78, "r²SCAN, half a hole": 2.83, "LAK, whole hole": 2.87}, {"member": "cell 7, site 124, O 172 (Ga2)", "note": "Its form leaves a lasting rearrangement of the film.", "r²SCAN, whole hole": 2.22, "r²SCAN, half a hole": 2.92, "LAK, whole hole": 2.27}, {"member": "cell 7, site 131, O 134 (In2Ga)", "r²SCAN, whole hole": 1.79, "r²SCAN, half a hole": 1.85, "LAK, whole hole": 1.9}, {"member": "cell 7, site 89, O 95 (InGa)", "note": "Its form lies over another that a wider search found at its site.", "r²SCAN, whole hole": 2.31, "r²SCAN, half a hole": 2.27, "LAK, whole hole": 2.46}, {"r²SCAN, half a hole": 2.04, "LAK, whole hole": 2.07}, {"r²SCAN, whole hole": 2.15, "r²SCAN, half a hole": 2.34, "LAK, whole hole": 2.23}, {"member": "cell 8, site 72, O 132 (InGa2)", "r²SCAN, whole hole": 2.02, "r²SCAN, half a hole": 2.03, "LAK, whole hole": 2.1}, {"member": "cell 8, site 95, O 95 (InGa)", "note": "Its form relaxes to another structure in HSE06.", "r²SCAN, whole hole": 1.69, "r²SCAN, half a hole": 1.94, "LAK, whole hole": 1.75}]}, {"quantity": "the change from the perfect film in the mean energy of a hydroxyl's O at charge +1, in eV", "methods_and_checks": ["Plane-wave PAW DFT in VASP 6.6.1, with the potentials In_d, Ga_d_GW, Zn, O and H, at 450 eV, in a periodic amorphous cell of about 72 metal atoms, made self-consistent at the one k-point (¼, ¼, ¼). Each run begins with a rough one in PBEsol, which in a charged cell gives a BRMIX warning, as it starts from neutral atoms. Every run is a single point at a structure that r²SCAN relaxed in our DFT code, in a cell that a learned potential had quenched. A defect's structure is a minimum from a search about one site. It needn't be the lowest there, nor its charge the stable one. The cell has one defect for about 100 O, and a uniform background cancels any charge. Its O are matched to the perfect film's by the least movement, which also names any vacant site, and a distance from the defect is from the nearest of that site and its H. The O K edge is the absorption of X-rays by one O's 1s electron, in the dipole approximation, as the mean of three polarisations. The cell is made self-consistent, without spin, with a whole 1s electron or half of one taken from that O and from the cell, in the meta-GGA r²SCAN or LAK. With that density held, the empty levels are found at four special k-points. A line's energy is its level, plus the cost in total energy of the whole hole in the same functional, plus one constant for each method, which puts crystalline ZnO's highest peak at 537.6 eV, the median of seven published spectra, which span 1.1 eV. Lines are Gaussians, 1 eV wide at half height, and there are no vibrations or excitations of a second electron. Everything is for 528 to 548 eV. The edge is where the cross-section first reaches 0.25 Mb, the mean energy is weighted by it, and a peak is a maximum that stands out by 3% of the highest. An initial-state shift is the depth of r²SCAN's 1s level with no hole, less the mean in the perfect cell. For that, the levels of the half of the atoms that lie furthest from the defect are aligned with the perfect cell's. The O is the hydroxyl's, or at a vacancy the one within 4 Å whose level the vacancy changes most, up or down. It's compared with the O at the same site of the perfect film. A film's spectrum would be the mean over all its O. The initial-state shifts aren't corrected for the charged defect's periodic images or background. In, Ga and Zn count as bonded to O within 2.65, 2.35 and 2.5 Å, and to H within 2.45, 2.2 and 2.25, and H to O within 1.3. At three sites in r²SCAN with a whole hole, a 3×3×3 mesh in place of the four k-points changed the cross-section by 1% on average, and moved the edge and peaks by at most 0.1 eV, though a faint peak can come or go. No larger cell was tried, and no second code has repeated a spectrum. Six measured peaks of crystalline β-Ga₂O₃, In₂O₃ and Mg(OH)₂ were compared with our nearest ones. On the scale that we had fixed beforehand, from the highest peaks of ZnO and MgO, r²SCAN's with a whole hole were 1.0 eV off on average, or 30% of the peaks' spacing, which misses our bar of 15%. That matched different peaks of MgO, so after seeing the spectra we set the scale here on ZnO alone. On it the miss is 0.5 eV (15%) with a whole hole in either functional, which is no fresh test. Half a hole does as well on the oxides, but gives no separate first peak in the hydroxide. The heights weren't checked, and we found no measured spectrum of a film like these or of a defect."], "members": [{"member": "cell 1, site 135, O 79 (InGa)", "note": "Its form leaves a lasting rearrangement of the film.", "r²SCAN, whole hole": 1.25, "LAK, whole hole": 1.29}, {"member": "cell 1, site 140, O 78 (Ga2)", "note": "Its form leaves a lasting rearrangement of the film.", "r²SCAN, whole hole": 0.88, "r²SCAN, half a hole": 1.29, "LAK, whole hole": 0.9}, {"member": "cell 1, site 165, O 141 (InGa)", "r²SCAN, whole hole": 1.22, "r²SCAN, half a hole": 1.54, "LAK, whole hole": 1.25}, {"member": "cell 2, site 131, O 78 (In2)", "r²SCAN, whole hole": 1.01, "r²SCAN, half a hole": 1.51}, {"member": "cell 2, site 159, O 159 (In3)", "note": "Its form leaves a lasting rearrangement of the film.", "r²SCAN, half a hole": 1.86, "LAK, whole hole": 1.39}, {"note": "Its form lies over another that a wider search found at its site.", "r²SCAN, whole hole": 1.0}, {"member": "cell 2, site 166, O 113 (Ga2)", "r²SCAN, whole hole": 0.75, "r²SCAN, half a hole": 1.07}, {"member": "cell 3, site 121, O 94 (In2Ga)", "note": "Its form lies over another that a wider search found at its site.", "r²SCAN, whole hole": 0.79, "LAK, whole hole": 0.82}, {"r²SCAN, whole hole": 0.99, "r²SCAN, half a hole": 1.42}, {"member": "cell 3, site 88, O 125 (InGa2)", "r²SCAN, whole hole": 0.77, "r²SCAN, half a hole": 1.23, "LAK, whole hole": 0.8}, {"member": "cell 3, site 99, O 75 (InGa)", "r²SCAN, half a hole": 1.0}, {"note": "Its form leaves a lasting rearrangement of the film.", "r²SCAN, whole hole": 1.43, "r²SCAN, half a hole": 1.69, "LAK, whole hole": 1.42}, {"member": "cell 4, site 116, O 168 (InGa)", "r²SCAN, whole hole": 0.75, "r²SCAN, half a hole": 1.31, "LAK, whole hole": 0.76}, {"note": "Its form leaves a lasting rearrangement of the film. Its form lies over another that a wider search found at its site."}, {"member": "cell 4, site 93, O 146 (InGa)", "note": "Its form leaves a lasting rearrangement of the film.", "r²SCAN, half a hole": 1.68}, {"member": "cell 5, site 73, O 138 (InGa2)", "note": "Its form leaves a lasting rearrangement of the film.", "r²SCAN, whole hole": 1.11, "r²SCAN, half a hole": 1.54}, {"member": "cell 5, site 80, O 137 (In3)", "r²SCAN, whole hole": 0.91, "r²SCAN, half a hole": 1.37, "LAK, whole hole": 0.93}, {"member": "cell 5, site 87, O 178 (Ga2)", "r²SCAN, whole hole": 0.67, "r²SCAN, half a hole": 1.01}, {"r²SCAN, whole hole": 1.25, "r²SCAN, half a hole": 1.66, "LAK, whole hole": 1.29}, {"member": "cell 6, site 135, O 135 (InGa)", "note": "Its form leaves a lasting rearrangement of the film.", "r²SCAN, whole hole": 0.6, "r²SCAN, half a hole": 0.86, "LAK, whole hole": 0.59}, {"member": "cell 6, site 160, O 110 (In2Ga)", "r²SCAN, whole hole": 0.93, "r²SCAN, half a hole": 1.34, "LAK, whole hole": 0.97}, {"member": "cell 6, site 169, O 83 (InGa2)", "r²SCAN, whole hole": 0.56, "r²SCAN, half a hole": 0.92, "LAK, whole hole": 0.57}, {"member": "cell 6, site 92, O 166 (Ga3)", "note": "Its form leaves a lasting rearrangement of the film.", "r²SCAN, whole hole": 0.82, "r²SCAN, half a hole": 1.23, "LAK, whole hole": 0.85}, {"member": "cell 7, site 105, O 84 (Ga2)", "r²SCAN, whole hole": 0.86, "LAK, whole hole": 0.94}, {"member": "cell 7, site 124, O 172 (Ga2)", "note": "Its form leaves a lasting rearrangement of the film.", "r²SCAN, whole hole": 0.92, "r²SCAN, half a hole": 1.49, "LAK, whole hole": 0.91}, {"member": "cell 7, site 131, O 134 (In2Ga)", "r²SCAN, whole hole": 1.04, "r²SCAN, half a hole": 1.44, "LAK, whole hole": 1.11}, {"member": "cell 7, site 89, O 95 (InGa)", "note": "Its form lies over another that a wider search found at its site.", "r²SCAN, whole hole": 1.06, "r²SCAN, half a hole": 1.58, "LAK, whole hole": 1.06}, {"r²SCAN, whole hole": 1.1, "r²SCAN, half a hole": 1.47, "LAK, whole hole": 1.13}, {"r²SCAN, whole hole": 1.15}, {"member": "cell 8, site 72, O 132 (InGa2)", "r²SCAN, whole hole": 1.09, "r²SCAN, half a hole": 1.42, "LAK, whole hole": 1.12}, {"member": "cell 8, site 95, O 95 (InGa)", "note": "Its form relaxes to another structure in HSE06.", "r²SCAN, whole hole": 1.03}]}]}